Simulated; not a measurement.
{"property": "binding energies and charge levels of a defect pair", "host": "monoclinic HfO₂", "formula": "HfO2", "space_group": "P2_1/c", "defect": "Sn on a site of Hf next to a vacancy of O", "symbol": "Sn_Hf–v_O", "method": "The defects' values and the gaps are calculated by DFT, and not measured. The main ones are the hybrid HSE06's, with PBE0's and r²SCAN's beside them where those were obtained. The program is the DFT code, a plane-wave PAW code, at 420 eV, with one mean-value k-point in each supercell. In every functional the cell is held at r²SCAN's lattice, and the host's sites and the distances between them are r²SCAN's. At each charge r²SCAN relaxed many starts in the small cell (sites, bonds made or broken, spins and random moves), and the best of those in the main cell. HSE06 then relaxed the best few at the charges that might be stable, with further starts where a carrier might settle on one atom. PBE0, whose gap is wider, relaxed HSE06's lowest states again. Charged cells have Kumagai and Oba's correction (Phys. Rev. B 89, 195205), by our own code, with the static permittivity. Band edges are the perfect crystal's in the same functional, a hybrid's from a coarse mesh plus r²SCAN's change to a fine one, and they aren't shifted to the measured gap. As a check of the size, r²SCAN's lowest structures were relaxed again in the large cell. There is no spin–orbit coupling, dispersion term or vibrational energy. Each run's spin is collinear and fixed. Open shells with no net spin were tried only on dangling bonds in a covalent crystal, or where some moments had turned over by themselves. Holes on separate anions were mostly tried only with parallel spins, so their net spin is undecided.", "known_error": "Against 60 measured levels of pairs, most of them in Si and none a deep one in an oxide, this method's HSE06 missed by 0.09 eV on average and by at most 0.42, so close levels or spins may be in the wrong order, and 14 of the 60 came out metastable or at or beyond a band's edge. Against 18 measured binding energies HSE06 missed by 0.21 eV on average and by at most 0.74, nearly always binding too strongly. Other functionals' values weren't checked against measurements. Levels in wide-gap oxides and nitrides are probably less sure, since they move with the share of exact exchange. The large cell moved about 95% of r²SCAN's levels and bindings by 0.09 eV or less, though it tends to move a layered host's further. Searching 61 defects again, with three times the random moves, found a lower state in HSE06 for 5 of them, by 0.2 to 0.5 eV, and at 7 of 183 stable charges.", "definitions": "The two parts are nearest neighbours of their kinds of site, and an interstitial lies beside its partner or on an atom beside it. A binding energy is the separate parts' energy less the pair's, so it's positive where they attract. At a fixed charge the parts share it in the cheapest way that their counted states allow, which may leave a hole (h⁺) or an electron (e⁻) to the crystal. At a given Fermi level each has its own stable charge, and electrons come and go at that level. A neutral defect is the lowest of its neutral state and its charged ones with their carriers given to the crystal, at the band's edge or self-trapped. Each charge has the lowest sites, shape and spin that were found for it, so a level may join states on unlike sites. Levels are thermodynamic. Stable charges, structures and unlabelled values are HSE06's. A level at or just beyond an edge is of a localised state, and may lie inside the real gap, above all where HSE06's is too narrow. Another functional's values are for the same charges, from its own valence band, and may lie outside its own gap. They're left out where no such state was obtained in it, or its lowest isn't counted. A state isn't counted if a carrier has over 30% of its weight spread on the far half of the atoms, so shallow, hydrogen-like levels are missing, and such a donor or acceptor shows as charged across the gap. Nor is one in which the host breaks down at an extreme charge, by joining its anions with more holes than the parts bring or by further atoms leaving their sites, though most that have a milder charge's shape do count, as do most pairs with v_O at +2. Such states weren't searched in full. A state's energy is its cell's less the perfect cell's, with its electrons exchanged at the valence band's top and no reservoir for its atoms. Its nearest atoms are in Å from its middle. An atom's moment is the spin in its share of the cell, which can be a neighbour's dangling bond's. A small v is a vacancy.", "notes_with_values_in_HSE06_unless_they_name_another_method": ["Some of these results are doubtful; see the notes after them."], "band_gap_eV": {"HSE06": 5.69, "PBE0": 6.45, "r2SCAN": 4.59}, "binding_energies": {"at_fixed_charge": [{"reaction": "Sn_Hf(0) + v_O(+2) → Sn_Hf–v_O(+2)", "binding_eV": {"HSE06": 0.38, "PBE0": 0.38, "r2SCAN": 0.36, "r2SCAN_in_the_large_cell": 0.37}}, {"reaction": "Sn_Hf(0) + v_O(0) → Sn_Hf–v_O(0)", "binding_eV": {"HSE06": 1.99, "PBE0": 1.99, "r2SCAN": 2.02, "r2SCAN_in_the_large_cell": 2.02}}, {"reaction": "Sn_Hf(-1) + v_O(0) → Sn_Hf–v_O(-1)", "binding_eV": {"HSE06": 2.09, "PBE0": 2.09, "r2SCAN": 2.1, "r2SCAN_in_the_large_cell": 2.1}}, {"reaction": "Sn_Hf(-2) + v_O(0) → Sn_Hf–v_O(-2)", "binding_eV": {"HSE06": 1.33, "PBE0": 1.33, "r2SCAN": 1.39, "r2SCAN_in_the_large_cell": 1.39}}], "by_fermi_level_in_HSE06": [{"fermi_level": "the host's own trapped hole's", "reaction": "Sn_Hf(+1) + v_O(+2) + e⁻ → Sn_Hf–v_O(+2)", "binding_eV": {"HSE06": 0.32}}, {"fermi_level": "mid-gap", "reaction": "Sn_Hf(0) + v_O(+2) → Sn_Hf–v_O(+2)", "binding_eV": {"HSE06": 0.38}}, {"fermi_level": "the conduction band's bottom", "reaction": "Sn_Hf(-2) + v_O(-2) → Sn_Hf–v_O(-2) + 2 e⁻", "binding_eV": {"HSE06": 0.92}}], "between_neutral_defects_in_HSE06": {"binding_eV": {"HSE06": 1.99}, "with_their_carriers_in_the_crystal": []}, "further_apart_in_r2SCAN": {"charge": 2, "about": "Some pairings beyond nearest neighbours, on the nearest pair's kinds of site, each relaxed once at its spin, with no search. A negative energy means that it's bound more strongly.", "pairings": [{"sites_apart_Å": 3.57, "energy_above_the_nearest_pair_eV": {"r2SCAN": 0.42}}, {"sites_apart_Å": 3.73, "energy_above_the_nearest_pair_eV": {"r2SCAN": 0.37}}, {"sites_apart_Å": 3.92, "energy_above_the_nearest_pair_eV": {"r2SCAN": 0.34}}, {"sites_apart_Å": 4.28, "energy_above_the_nearest_pair_eV": {"r2SCAN": 0.31}}, {"sites_apart_Å": 4.52, "energy_above_the_nearest_pair_eV": {"r2SCAN": 0.35}}, {"sites_apart_Å": 4.77, "energy_above_the_nearest_pair_eV": {"r2SCAN": 0.35}}, {"sites_apart_Å": 4.87, "energy_above_the_nearest_pair_eV": {"r2SCAN": 0.39}}, {"sites_apart_Å": 4.98, "energy_above_the_nearest_pair_eV": {"r2SCAN": 0.39}}]}}, "stable_charges_in_HSE06": [2, 0, -1, -2], "charge_transition_levels": [{"transition": "(+2/0)", "above_valence_band_eV": {"HSE06": 3.02, "PBE0": 3.4, "r2SCAN": 2.24, "r2SCAN_in_the_large_cell": 2.24}, "below_conduction_band_in_HSE06_eV": 2.67}, {"transition": "(0/-1)", "above_valence_band_eV": {"HSE06": 4.67, "PBE0": 5.06, "r2SCAN": 3.93, "r2SCAN_in_the_large_cell": 3.93}, "below_conduction_band_in_HSE06_eV": 1.02}, {"transition": "(-1/-2)", "above_valence_band_eV": {"HSE06": 5.07, "PBE0": 5.46, "r2SCAN": 4.34, "r2SCAN_in_the_large_cell": 4.34}, "below_conduction_band_in_HSE06_eV": 0.61}], "levels_of_metastable_charges_between": [{"transition": "(+2/+1)", "above_valence_band_eV": {"HSE06": 3.3, "r2SCAN": 2.48}, "below_conduction_band_in_HSE06_eV": 2.39}, {"transition": "(+1/0)", "above_valence_band_eV": {"HSE06": 2.74, "r2SCAN": 2.0}, "below_conduction_band_in_HSE06_eV": 2.95}], "parts_alone": {"Sn_Hf": {"stable_charges_in_HSE06": [1, 0, -2], "charge_transition_levels": [{"transition": "(+1/0)", "above_valence_band_eV": {"HSE06": 0.16, "PBE0": 0.54}, "below_conduction_band_in_HSE06_eV": 5.53}, {"transition": "(0/-2)", "above_valence_band_eV": {"HSE06": 4.54, "PBE0": 4.94, "r2SCAN": 3.82, "r2SCAN_in_the_large_cell": 3.82}, "below_conduction_band_in_HSE06_eV": 1.15}], "levels_of_metastable_charges_between": [{"transition": "(0/-1)", "above_valence_band_eV": {"HSE06": 4.76, "PBE0": 5.17, "r2SCAN": 4.01, "r2SCAN_in_the_large_cell": 4.01}, "below_conduction_band_in_HSE06_eV": 0.92}, {"transition": "(-1/-2)", "above_valence_band_eV": {"HSE06": 4.31, "PBE0": 4.71, "r2SCAN": 3.62, "r2SCAN_in_the_large_cell": 3.63}, "below_conduction_band_in_HSE06_eV": 1.37}]}, "v_O": {"stable_charges_in_HSE06": [2, 1, 0, -1, -2], "charge_transition_levels": [{"transition": "(+2/+1)", "above_valence_band_eV": {"HSE06": 3.63, "PBE0": 4.01, "r2SCAN": 2.85, "r2SCAN_in_the_large_cell": 2.85}, "below_conduction_band_in_HSE06_eV": 2.05}, {"transition": "(+1/0)", "above_valence_band_eV": {"HSE06": 4.02, "PBE0": 4.4, "r2SCAN": 3.3, "r2SCAN_in_the_large_cell": 3.3}, "below_conduction_band_in_HSE06_eV": 1.67}, {"transition": "(0/-1)", "above_valence_band_eV": {"HSE06": 5.32, "PBE0": 5.72, "r2SCAN": 4.47, "r2SCAN_in_the_large_cell": 4.47}, "below_conduction_band_in_HSE06_eV": 0.37}, {"transition": "(-1/-2)", "above_valence_band_eV": {"HSE06": 5.64, "PBE0": 6.05, "r2SCAN": 4.76, "r2SCAN_in_the_large_cell": 4.76}, "below_conduction_band_in_HSE06_eV": 0.05}]}}, "states": [{"method": "HSE06", "charge": 2, "stable_for_fermi_levels_eV": [0.0, 3.02], "net_spin_μB": 0, "structure": "One Sn lies on a 7-fold site of Hf, with 6 O at 2.01 to 2.14 Å. A 3-fold site of O is empty, 2.26 Å from the Sn.", "energy_eV": {"HSE06": 10262.781}, "of_which_Kumagai_Oba_correction_eV": 0.092, "nearest_atoms": ["Sn -0.64 -0.84 0.40", "O 1.21 -1.63 0.48", "O -1.63 -2.24 1.54", "O 0.29 0.16 1.95", "O -1.25 -2.15 -1.08", "O -1.26 0.41 -1.18", "O -2.14 0.40 1.29", "Hf 2.58 2.02 -0.09", "Hf -0.12 1.59 -2.45", "O 1.60 2.50 -1.88", "O 1.16 3.28 0.62", "O 1.07 0.02 -2.97", "O -1.14 3.04 -1.13", "O 3.04 0.50 1.27", "O 3.43 0.41 -1.32"], "next_state_found": {"method": "HSE06", "higher_by_eV": {"HSE06": 0.12}, "net_spin_μB": 0, "structure": "One Sn lies on a 7-fold site of Hf, with 6 O at 2.02 to 2.17 Å. A 3-fold site of O is empty, 2.27 Å from the Sn."}}, {"method": "HSE06", "charge": 1, "stable_for_fermi_levels_eV": null, "net_spin_μB": 1, "structure": "One Sn lies on a 7-fold site of Hf, with 6 O at 2.06 to 2.33 Å. A 3-fold site of O is empty, 2.00 Å from the Sn. Its largest moments, in μB, are 0.40 on Sn and 0.12 on O.", "energy_eV": {"HSE06": 10266.082}, "of_which_Kumagai_Oba_correction_eV": -0.049}, {"method": "HSE06", "charge": 0, "stable_for_fermi_levels_eV": [3.02, 4.67], "net_spin_μB": 0, "structure": "One Sn lies 0.45 Å from a 7-fold site of Hf, with 5 O at 2.11 to 2.36 Å. A 3-fold site of O is empty, 1.61 Å from the Sn.", "energy_eV": {"HSE06": 10268.819}, "of_which_Kumagai_Oba_correction_eV": 0, "nearest_atoms": ["Sn -0.68 0.42 -0.08", "O 0.09 2.22 -0.89", "Hf 1.91 -2.03 -0.68", "O -0.23 1.32 1.91", "O -1.75 -0.82 -1.64", "Hf 1.46 0.28 2.12", "O 2.79 -0.90 0.94", "O -2.16 -0.98 1.03", "O -2.48 1.69 0.76", "O 1.08 -1.23 -2.44", "O 0.10 -2.93 -0.84", "O 0.27 -1.30 2.65", "O -2.24 1.78 -1.95", "O 2.46 1.76 0.80"]}, {"method": "HSE06", "charge": -1, "stable_for_fermi_levels_eV": [4.67, 5.07], "net_spin_μB": 1, "structure": "One Sn lies 0.62 Å from a 7-fold site of Hf, with 4 O at 2.12 to 2.52 Å. A 3-fold site of O is empty, 1.44 Å from the Sn. Its largest moments, in μB, are 0.37 on Sn, 0.12 on Hf and 0.10 on Hf.", "energy_eV": {"HSE06": 10273.486}, "of_which_Kumagai_Oba_correction_eV": 0.215, "nearest_atoms": ["Sn -0.59 0.40 -0.12", "Hf 1.80 -1.97 -0.61", "O 0.07 2.27 -0.88", "O -0.32 1.33 1.84", "Hf 1.39 0.28 2.14", "O 2.78 -0.88 1.02", "O -1.89 -0.92 -1.70", "O -2.31 -0.98 1.09", "O 0.99 -1.22 -2.42", "O 0.18 -1.27 2.69", "O 0.02 -2.92 -0.81", "O -2.35 1.82 -1.92", "O -2.82 1.88 0.96", "O 2.40 1.80 0.84"], "next_state_found": {"method": "HSE06", "higher_by_eV": {"HSE06": 0.18}, "net_spin_μB": 1, "structure": "One Sn lies 0.50 Å from a 7-fold site of Hf, with 5 O at 2.08 to 2.58 Å. A 3-fold site of O is empty, 1.58 Å from the Sn. Its largest moments, in μB, are 0.32 on Sn and 0.20 on Hf."}}, {"method": "HSE06", "charge": -2, "stable_for_fermi_levels_eV": [5.07, 5.69], "net_spin_μB": 0, "structure": "One Sn lies 0.58 Å from a 7-fold site of Hf, with 4 O at 2.16 to 2.61 Å. A 3-fold site of O is empty, 1.48 Å from the Sn.", "energy_eV": {"HSE06": 10278.559}, "of_which_Kumagai_Oba_correction_eV": 0.613, "nearest_atoms": ["Sn -0.60 0.41 -0.13", "Hf 1.77 -1.90 -0.54", "O 0.11 2.31 -0.89", "O -0.30 1.32 1.84", "Hf 1.40 0.24 2.11", "O 2.90 -0.90 1.07", "O -1.96 -1.01 -1.78", "O -2.37 -1.04 1.13", "O 0.99 -1.22 -2.40", "O 0.02 -2.92 -0.80", "O 0.19 -1.29 2.71", "O -2.37 1.84 -1.95", "O -2.87 1.90 1.00", "O 2.45 1.82 0.86"], "next_state_found": {"method": "HSE06", "higher_by_eV": {"HSE06": 0.25}, "net_spin_μB": 0, "structure": "One Sn lies 0.47 Å from a 7-fold site of Hf, with 5 O at 2.14 to 2.64 Å. A 3-fold site of O is empty, 1.61 Å from the Sn."}}], "search": {"charges_tried": [-6, -5, -4, -3, -2, -1, 0, 1, 2], "r2SCAN_relaxations_in_the_small_cell": 467, "r2SCAN_relaxations_in_the_main_cell": 58, "HSE06_relaxations": 28}, "host_crystal": {"lattice": "relaxed in r²SCAN", "primitive_cell_Å": ["5.1140 0.0000 -0.0063", "0.0000 5.1815 0.0000", "-0.8642 0.0000 5.2243"], "atoms_Å": ["Hf 0.8923 0.2168 1.5230", "Hf 3.3574 4.9648 3.6950", "Hf 3.7896 2.8075 1.0828", "Hf 0.4602 2.3740 4.1351", "O -0.1845 3.8465 2.7241", "O 4.4343 1.3350 2.4938", "O 4.0022 1.2557 5.1060", "O 0.2476 3.9258 0.1120", "O 1.6318 0.8613 3.4243", "O 2.6180 4.3202 1.7937", "O 2.1859 3.4521 4.4058", "O 2.0639 1.7294 0.8121"], "static_permittivity_in_r2SCAN_xx_yy_zz": [19.8, 18.3, 15.0], "supercells": {"small": {"atoms": 96, "nearest_image_Å": 10.6}, "main": {"atoms": 144, "nearest_image_Å": 12.4, "matrix": [[-1, 2, -1], [1, 2, 1], [2, -1, -1]], "k_point": [0.23, -0.23, -0.208]}, "large": {"atoms": 288, "nearest_image_Å": 15.9}}}, "notes_on_the_results": {"notes_with_values_in_HSE06_unless_they_name_another_method": ["As the cell gives it, Sn_Hf–v_O would also take the charge -4 within 0.3 eV of the conduction band. That isn't counted, as those electrons may be the host's own, and so may those of any level as near to that band.", "Sn_Hf–v_O(-5) has a state in which atoms of the host have left their sites, which isn't counted, whether the host or a guest holds the further electrons. It would lie under the more positive charges for a Fermi level above 5.55 eV.", "v_O(-2) has another spin within 0.1 eV, so its spin is undecided.", "In HSE06 the host traps a hole by itself, 0.10 eV from the band's edge, so a further one that a defect holds no more than 0.05 eV deeper isn't counted."]}, "run_times": ["search of many r²SCAN relaxations, four at a time, in the small cell, 13 runs (95 to 96 atoms): 1,766 to 4,628 s each on 16 vCPUs (AMD EPYC).", "r²SCAN relaxation, in the main cell, 67 runs: 79 to 507 s each on 8 vCPUs (AMD EPYC, Intel Xeon).", "HSE06 band edges, in the primitive cell (12 atoms): 17 s on 32 vCPUs (AMD EPYC).", "r²SCAN band edges, in the primitive cell, 2 runs (12 atoms): 8 to 42 s each on 32 vCPUs (AMD EPYC).", "HSE06 relaxation, in the main cell, 29 runs: 7 to 23 s each on one H100.", "r²SCAN relaxation, in the large cell: 94 s on 32 vCPUs (AMD EPYC).", "r²SCAN relaxation, in the large cell, 6 runs: 7 to 13 s each on one H100.", "PBE0 relaxation, in the main cell, 7 runs: 7 to 11 s each on one H100.", "PBE0 band edges, in the primitive cell (12 atoms): 15 s on 32 vCPUs (AMD EPYC)."]}